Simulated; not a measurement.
{"formula": "SrCdCl4", "space_group": "I4_1/a", "property": "refractive index and optical absorption", "method": {"name": "r²SCAN+rVV10 by independent particles, moved to HSE06's gap, without excitons, local fields, phonons or spin–orbit coupling", "program": "dft", "known_error": "In our tests on 54 crystals with direct gaps over 1.2 eV, it missed the refractive index measured below the gap by 3% on average, while Abbe numbers were about a quarter too high, and absorption near the edge was often only half the measured."}, "notes": ["The onsets rest on HSE06's gap, which is too narrow in such halides, and leave out excitons, which lower a real edge and so take back part of that error. In our tests on five, that gap lay from 1.5 eV under the measured edge of absorption to 0.3 above it.", "The remaining notes are on the crystal's structure and ground state.", "The gap of a halide in r²SCAN+rVV10 is typically 25 to 35% too narrow, by our tests."], "structure": {"origin_choice": 2, "cell": {"a": 6.714, "c": 14.202}, "sites": [["Sr", "4a", 0, 0.25, 0.125], ["Cd", "4b", 0, 0.25, 0.625], ["Cl", "16f", 0.1811, 0.0123, 0.2847]], "relaxed_in": "r²SCAN+rVV10", "starting_structure": "a calculated one, made by putting other elements into a structure from the Materials Project or the Crystallography Open Database and relaxing it with the learned potential PET-OMat"}, "values": {"refractive_index_at_long_wavelengths": 1.76, "electronic_permittivity": 3.1, "refractive_index_at_589_nm": 1.79, "refractive_index_at_589_nm_by_polarisation": {"across c": 1.8, "along c": 1.77}, "birefringence_at_long_wavelengths": 0.02, "birefringence_at_589_nm": 0.023, "abbe_number": 40, "onset_of_direct_absorption_at_1_per_μm_eV": 5.45, "onset_above_band_gap_eV": 0.02, "onset_of_direct_absorption_at_10_per_μm_eV": 5.98, "direct_absorption_at_589_nm_per_μm": 0, "efficiency_of_an_ideal_solar_cell_0.5_μm_thick_by_direct_absorption_percent": 0.0}, "ground_state": {"method": "r²SCAN+rVV10", "program": "dft", "energy_above_hull_meV_per_atom": 22, "magnetic_order": "none"}, "notes_on_the_results": {"notes": ["Every transition is moved up by 0.84 eV, which makes the least direct gap 5.43 eV, as in HSE06. That is also its band gap.", "The transition across r²SCAN+rVV10's least direct gap, at Γ, is allowed: its Kane energy 2|p|²/m is 3.36 eV, as a mean over polarisations (5.0 across c and 0.00 along c). That is summed over the 2 transitions within about 0.03 eV of the lowest. Another strong transition lies only 0.04 eV higher, and isn't counted.", "The polarisations' onsets lie close together: their spread, from where one reaches 1 per μm to where all do, is 0.03 eV.", "Up to 12 eV, the mean ε₂, smoothed by 0.1 eV, has peaks of 2.8 at 6.6 eV and 5.5 at 9.4 eV."]}, "run_times": {"this_property": ["HSE06 single point with band energies (12 atoms, 16 k-points, bands at 2 k-points): 9 s on 16 vCPUs (Intel Xeon).", "r²SCAN+rVV10 single point with independent-particle optics (12 atoms, 75 k-points, 126 bands, k·p interpolation between the k-points): 69 s on 4 vCPUs (Intel Xeon).", "r²SCAN+rVV10 single point with independent-particle optics (12 atoms, 75 k-points, 1 k-point for the optics, 43 empty bands): 24 s on 4 vCPUs (AMD EPYC).", "Together these used 8.6 vCPU-minutes."]}}